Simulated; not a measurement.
{"title": "Diffusion of Ir through RuAl, by Ru vacancies", "series": ["Guests in RuAl, on the Ru site", "Ir in intermetallic compounds, on a host atom's site"], "method": "Plane-wave PAW DFT in our DFT code, in a neutral periodic cell of the ideal crystal, of fixed size, at 0 K, with no zero-point energy or spin–orbit coupling. The learned potential PET-MAD-S 1.6 proposed starting structures, and gives none of the values. r²SCAN relaxed them with quicker settings: a 2×2×2 k-mesh, a smearing of 0.2 eV, coarser grids, larger cores for a host's late metals, and plane waves that fade out around 390 eV. r²SCAN's energies are single points at those structures, on a 5×5×5 mesh (interpolated from a coarser one) with that cutoff at 570 eV and a search for lower electronic and magnetic states, and are extrapolated from a smearing of 0.1 eV to none. PBEsol, RPBE and optB86b-vdW gave single points on the coarse mesh, with spin only where r²SCAN has moments and with those structures stretched to each one's own lattice, and take r²SCAN's correction for the mesh.", "search": "The potential found 13 forms and tried 38 paths between them. r²SCAN then made 12 relaxations, screened the saddles that could matter by single points, and made 2 climbing-image elastic bands, from bent starts. No saddle's vibrations were calculated. The search allows one vacancy, within 5.4 Å of the guest, and at most one host atom on a wrong site, so it leaves out clusters of vacancies. This is diffusion through the perfect lattice, while in a real film grain boundaries are often much faster.", "definitions": "The migration barrier is the highest saddle of the lowest path found on which the guest can travel without end, over the defect's lowest form. The pair has to travel as a whole, so the vacancy must also get round the guest, or leave it and come back. A binding energy is positive where the two attract. The activation energies are the highest saddle over the lone guest on its site, with and without the cost of making the vacancy, and hold at low temperature while few guests are paired. But where a vacancy costs less than the binding energy, most guests on these sites are paired in equilibrium, so the one with equilibrium vacancies counts from the pair, and equals the migration barrier. Clusters aren't allowed for. A guest that prefers another sort of site has to pay that difference too. A removed host atom goes to a reservoir at either of two limits. Each is where the host meets that pure element (hexagonal close-packed Ru; face-centred cubic Al) or, if that comes first, where the other element's vacancies cost nothing. Each method has its own limits, which are named as in r²SCAN. These are outer bounds, which ignore antisites, the host's other compounds and any that the guest would form. A relaxation volume is by how much the defect would swell a free crystal, and directions are on the conventional cell's three axes.", "known_errors": "Against measurements, the main method's activation energies with equilibrium vacancies, taken at a pure element's chemical potential or midway between the two and not at these records' narrower limits, were 51% off on average (2.25 eV, and at worst 101% too high, for Mo in MoSi₂) for 10 cases in TiC, ZrC, NbC, NiAl, MoSi₂, TiSi₂, CoSi₂ and TiN, and 9 were too high. That misses our mark for the values. The other functionals erred alike. The cell's size and the search's limits explain a part. The rest, which wasn't tested, is probably that real samples are off stoichiometry, and diffuse by clusters of defects or along boundaries. So diffusion in a real film may be many decades faster. The barrier wasn't checked apart from the other terms. In tests, a final mesh 1.6 times as dense moved 9 barriers by 0.01 eV on average (0.4% of their size, and 0.03 eV at most), and 21 vacancies' formation energies by 0.03 eV on average (1.4% of their size, and 0.13 eV at most). Cells of twice the size moved 14 barriers by 0.09 eV on average (3.0% of their size, and 0.39 eV at most), and 12 vacancies' formation energies by 0.07 eV on average (2.3% of their size, and 0.29 eV at most). VASP in our DFT code's place moved 7 barriers by 0.01 eV on average (0.3% of their size, and 0.02 eV at most), and 4 vacancies' formation energies by 0.01 eV on average (0.3% of their size, and 0.02 eV at most). The search can miss a lower path or form. Of 53 routes that a test searched again, twice as hard and with other potentials, 4 ended with a saddle or a resting form over 0.1 eV lower, and 2 with one that much higher, by up to 23% of the barrier. Binding energies are less sure in proportion. The denser mesh moved 7 of them by 0.03 eV on average (9% of their size, and 0.06 eV at most), and the larger cells moved 10 by 0.04 eV (10%, and 0.14 eV at most).", "host": {"name": "RuAl", "structure": "CsCl type", "space_group": "Pm-3m (221)", "r²SCAN lattice constants, Å": [2.983, 2.983, 2.983], "r²SCAN bulk modulus, GPa": 220, "supercell": "108 sites, at least 12.66 Å from their images", "formation energy, eV per atom": {"r²SCAN": -0.71, "PBEsol": -0.63, "RPBE": -0.63, "optB86b-vdW": -0.63}, "r²SCAN mean Bader charges, e": {"Ru": -2.12, "Al": 2.12}, "r²SCAN chemical potentials, in eV from the pure elements'": {"Ru-rich": {"Ru": 0.0, "Al": -1.42}, "Al-rich": {"Ru": -1.42, "Al": 0.0}}}, "values": {"migration barrier, eV": {"r²SCAN": 2.53, "PBEsol": 2.73, "RPBE": 2.41, "optB86b-vdW": 2.52}, "vacancy's formation energy, eV": {"against pure Ru": {"r²SCAN": 1.78, "PBEsol": 1.77, "RPBE": 1.62, "optB86b-vdW": 1.69}, "Ru-rich": {"r²SCAN": 1.78, "PBEsol": 1.77, "RPBE": 1.62, "optB86b-vdW": 1.69}, "Al-rich": {"r²SCAN": 0.35, "PBEsol": 0.51, "RPBE": 0.35, "optB86b-vdW": 0.44}}, "activation energy with equilibrium vacancies, eV": {"Ru-rich": {"r²SCAN": 4.26, "PBEsol": 4.45, "RPBE": 3.98, "optB86b-vdW": 4.17}, "Al-rich": {"r²SCAN": 2.84, "PBEsol": 3.2, "RPBE": 2.72, "optB86b-vdW": 2.91}}, "binding energy of the lowest pair, eV": {"r²SCAN": 0.04, "PBEsol": 0.04, "RPBE": 0.04, "optB86b-vdW": 0.04}, "activation energy at a fixed concentration of vacancies, eV": {"r²SCAN": 2.48, "PBEsol": 2.69, "RPBE": 2.37, "optB86b-vdW": 2.47}, "r²SCAN binding energy of a pair 5.17 Å apart, eV": 0.01, "the path's highest hop that moves the guest": {"in which": "the guest moves 2.99 Å", "its top over the lowest pair, eV": {"r²SCAN": 2.53, "PBEsol": 2.73, "RPBE": 2.41, "optB86b-vdW": 2.52}}, "directions": "That barrier is for travel in all three dimensions.", "agreement": "r²SCAN, PBEsol, RPBE and optB86b-vdW put the migration barrier from 2.41 to 2.73 eV, a spread of 13% of r²SCAN's value."}, "rates": {"about": "Each is log₁₀ of a rate in s⁻¹, as ν exp(−E/kT) with that functional's energy. ν is 2.7 THz, the frequency in a sine-shaped well of the limiting hop's r²SCAN height, length and mass. That leaves out the entropy and the number of equivalent hops, which can add two or more decades, and an error of 0.1 eV is 0.75 decades at 400 °C.", "one pair's passages over the highest saddle": {"100 °C": {"r²SCAN": -21.7, "PBEsol": -24.4, "RPBE": -20.1, "optB86b-vdW": -21.5}, "400 °C": {"r²SCAN": -6.5, "PBEsol": -8.0, "RPBE": -5.6, "optB86b-vdW": -6.4}, "800 °C": {"r²SCAN": 0.6, "PBEsol": -0.4, "RPBE": 1.1, "optB86b-vdW": 0.6}}}, "the lowest form, in r²SCAN": {"form": "The guest is on a site of Ru, 0.0 Å from its centre. Empty site: Ru (3.0 Å from the guest).", "guest's nearest atoms' distances, Å": {"Al": [2.59, 2.59, 2.59, 2.59, 2.6, 2.6, 2.6, 2.6], "Ru": [2.96, 2.96, 2.96, 2.96, 2.99]}, "guest's Bader charge, e": -2.82, "guest's Bader volume, Å³": 26.5, "guest's moment, μB": 0.0, "relaxation volume, Å³": -1.7, "atoms around the guest (x y z from it, Å)": "Al 1.49 1.49 1.50; Al -1.49 1.49 1.50; Al -1.49 -1.49 1.50; Al 1.49 -1.49 1.50; Al -1.51 -1.51 -1.50; Al -1.50 1.51 -1.50; Al 1.51 -1.51 -1.49; Al 1.50 1.51 -1.50; Ru 2.96 0.00 0.02; Ru -2.96 0.00 0.02; Ru 0.00 2.96 0.02; Ru 0.00 -2.96 0.02; Ru 0.00 0.00 -2.99"}, "the highest saddle, in r²SCAN": {"on a hop in which": "the guest moves 2.99 Å", "guest's nearest atoms' distances, Å": {"Al": [2.39, 2.39, 2.39, 2.4]}, "guest's Bader charge, e": -2.06, "guest's Bader volume, Å³": 26.9, "guest's moment, μB": 0.0, "relaxation volume, Å³": 2.6, "atoms around the guest (x y z from it, Å)": "Al -1.69 -1.69 0.00; Al -1.69 1.69 0.00; Al 1.70 -1.69 0.00; Al 1.69 1.69 0.00; Ru -2.94 0.00 1.46; Ru -2.94 0.00 -1.46; Ru 0.00 -2.94 1.46; Ru 0.00 -2.94 -1.46; Ru 0.00 2.94 1.46; Ru 0.00 2.94 -1.46; Ru 2.95 0.00 1.46; Ru 2.95 0.00 -1.46"}, "path": {"about": "Energies here are r²SCAN's with the quicker settings, over form A, which is the lowest with the final ones. These hops can be repeated without end, and each round advances the guest by 2.11 Å along [0 1 -1] on average.", "forms": {"A": {"energy, eV": 0.0, "form": "The guest is on a site of Ru, 0.0 Å from its centre. Empty site: Ru (3.0 Å from the guest)."}, "B": {"energy, eV": 0.05, "form": "The guest is on a site of Ru, 0.01 Å from its centre. Empty site: Ru (4.2 Å from the guest)."}}, "hops": [{"from": "A", "to": "B", "in which": "an atom of Ru moves 2.98 Å", "top, eV": 2.23}, {"from": "B", "to": "A", "in which": "an atom of Ru moves 2.98 Å", "top, eV": 2.23}, {"from": "A", "to": "A", "in which": "the guest moves 2.99 Å", "top, eV": 2.58}]}, "run_times": ["r²SCAN relaxation of the perfect supercell, in our DFT code (108 atoms): 33 s on 16 vCPUs (AMD EPYC).", "r²SCAN single points at the full cutoff, on the fine mesh with a search for lower electronic states, and on the coarse mesh, in our DFT code, 2 runs (107 to 108 atoms): 1,801 to 2,179 s each on 16 vCPUs (AMD EPYC).", "single points in PBEsol, RPBE, optB86b-vdW, in our DFT code, 4 runs (107 to 108 atoms): 143 to 1,312 s each on 8 vCPUs (AMD EPYC, Intel Xeon).", "relaxations of a reference crystal or molecule in each functional, in our DFT code, 8 runs (1 to 2 atoms): 6 to 22 s each on 8 vCPUs (AMD EPYC, Intel Xeon).", "a search for forms and paths with the learned potential PET-MAD-S 1.6, which only proposes structures (107 atoms): 399 s on 8 vCPUs (Intel Xeon).", "a stretch of the search for the lowest path, which is many r²SCAN relaxations and elastic bands, in our DFT code (107 atoms): 2,203 s on 16 vCPUs (Intel Xeon).", "r²SCAN single points at the full cutoff, on the fine mesh with a search for lower electronic states, and on the coarse mesh, in our DFT code, 4 runs (107 to 108 atoms): 852 to 1,755 s each on 32 vCPUs (AMD EPYC, Intel Xeon).", "a search for single sites' forms with the learned potential PET-MAD-S 1.6, which only proposes structures, 2 runs (107 to 108 atoms): 54 to 161 s each on 4 vCPUs (AMD EPYC, Intel Xeon).", "r²SCAN relaxations of one site, in our DFT code, 2 runs (107 to 108 atoms): 70 to 132 s each on 8 vCPUs (AMD EPYC)."]}